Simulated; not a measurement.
{"formula": "VMo2Rh9", "space_group": "P4/mmm", "property": "relaxed structure and formation energy", "method": {"name": "r²SCAN", "program": "dft", "known_error": "On alloys and other crystals with few anions or none in our tests, it missed measured formation enthalpies by 0.05 eV per atom and volumes by 1.5% on average. Its competing phases and elements may have used any of our builds. Put on one zero, their energies agreed within 0.13 meV per atom in nine of ten, but about one magnetic run in fifty ended in another state."}, "notes": ["A learned potential took the relaxation's first steps, and DFT finished it. No distortion of lower symmetry was looked for, except any that an order of spins or orbitals brings, so the crystal may be unstable against one.", "The hull is built from a list of measured and predicted phases of these elements, in the same method. Most of those were relaxed by a learned potential and then loosely by DFT, which in a few left the potential's cell as it was.", "In our tests the cohesive energies of 22 transition metals missed by 0.4 eV per atom on average, and a compound carries its elements' errors in proportion.", "The states at the Fermi level are averaged over about 0.1 eV.", "A label such as Rh1 counts that element's sites, in the structure's order.", "The formation energy is relative to bcc V, bcc Mo and fcc Rh.", "Our list of phases has no other structure of this formula, so none was compared."], "structure": {"cell": {"a": 3.811, "c": 11.438}, "sites": [["V", "1a", 0, 0, 0], ["Mo", "2g", 0, 0, 0.33], ["Rh", "1c", 0.5, 0.5, 0], ["Rh", "2e", 0, 0.5, 0.5], ["Rh", "2h", 0.5, 0.5, 0.3331], ["Rh", "4i", 0, 0.5, 0.1646]], "relaxed_in": "r²SCAN", "before_relaxation": {"source": "a calculated one from the Alexandria database", "space_group": "P4/mmm", "cell": {"a": 3.847, "c": 11.543}, "sites": [["V", "1a", 0, 0, 0], ["Mo", "2g", 0, 0, 0.3301], ["Rh", "1c", 0.5, 0.5, 0], ["Rh", "2e", 0, 0.5, 0.5], ["Rh", "2h", 0.5, 0.5, 0.333], ["Rh", "4i", 0, 0.5, 0.1645]]}}, "values": {"formation_energy_eV_per_atom": -0.274, "energy_above_hull_meV_per_atom": 41, "cohesive_energy_eV_per_atom": 5.68, "band_gap_eV": 0.0, "states_at_fermi_level_per_eV_per_atom": 0.68, "unenhanced_sommerfeld_coefficient_mJ_per_K2_per_mol_of_atoms": 1.61, "density_g_per_cm3": 11.68, "volume_Å3_per_atom": 13.85, "magnetic_order": "none", "dimensions_of_bonding": 3, "is_polar": false, "nearest_neighbours_Å": {"Rh–Rh": 2.68, "V–Rh": 2.68, "Mo–Rh": 2.69}, "neighbours": {"V": "12 Rh (8 at 2.68 and 4 at 2.69 Å) [cuboctahedron]", "Mo": "12 Rh (4 at 2.69, 4 at 2.70 and 4 at 2.72 Å) [cuboctahedron]", "Rh1": "8 Rh at 2.68 Å and 4 V at 2.69 Å [cuboctahedron]", "Rh2": "8 Rh (4 at 2.69 and 4 at 2.70 Å) and 4 Mo at 2.72 Å [cuboctahedron]", "Rh3": "4 Mo at 2.70 Å and 8 Rh (4 at 2.70 and 4 at 2.71 Å) [cuboctahedron]", "Rh4": "2 V at 2.68 Å, 8 Rh (2 at 2.68, 4 at 2.69 and 2 at 2.71 Å) and 2 Mo at 2.69 Å [cuboctahedron]"}, "shortest_distances_of_other_pairs_Å": {"V–Mo": 3.77, "V–V": 3.81, "Mo–Mo": 3.81}, "lowest_mixture_of_other_formulas": [{"formula": "MoRh3", "space_group": "P6_3/mmc", "share_of_atoms": 0.667, "formation_energy_eV_per_atom": -0.262, "structure_is_from": "the Materials Project"}, {"formula": "VRh3", "space_group": "P6_3/mmc", "share_of_atoms": 0.333, "formation_energy_eV_per_atom": -0.424, "structure_is_from": "the Materials Project"}], "energy_above_that_mixture_meV_per_atom": 41}, "notes_on_the_results": {"notes": ["The VRh₃ in the mixture lies 9 meV per atom below a measured form, which is in space group Pm-3m (COD 1523066).", "No lower state came from starting with parallel or opposed spins."]}, "run_times": {"relaxation_and_ground_state": ["The learned potential PET-OMat, first guess at the structure, which DFT may not use (12 atoms): 12 s on 4 vCPUs (AMD EPYC).", "r²SCAN single point, 9 runs (12 atoms): from 9 s (200 k-points, light settings) to 28 s (50 k-points, spin-polarised) on 4 vCPUs (Intel Xeon), summing to 2.6 min.", "r²SCAN single point, 3 runs (24 atoms, spin-polarised, light settings): from 14 s (98 k-points) to 25 s (128 k-points) on 16 vCPUs, summing to 57 s.", "r²SCAN relaxation (12 atoms, 256 k-points, 5 steps): 5 s on 16 vCPUs (AMD EPYC).", "r²SCAN single point with band energies (12 atoms, 256 k-points, bands at 126 k-points): 6 s on 16 vCPUs (AMD EPYC).", "Together these used 29 vCPU-minutes."]}}